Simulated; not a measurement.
{"formula": "Li5Mn3O8", "space_group": "P1", "property": "Bader charges", "method": {"name": "r²SCAN+U (U = 1.7 eV on Mn), with Bader's analysis of the density", "program": "our DFT code", "known_error": "In our tests on over 100 crystals, our DFT code's and VASP's mean charges of an element differed by 0.01 e in the median, and by about 0.3 e at most, in perchlorates, where our DFT code's match a calculation with all the electrons."}, "notes": ["Sites are numbered by element in the order of the structure's list, and are given only where an element's atoms differ by 0.05 e or more.", "A Bader charge is not an oxidation state: in a salt it's usually smaller, and in an alloy it also counts how the atoms share the space.", "Our own script averages the atoms' charges, and gives any maximum of the density on a bond between two like atoms of a non-metal or metalloid to those atoms.", "The remaining notes are on the crystal's structure and ground state.", "In our tests on oxides, the gap in r²SCAN with a U missed measured ones by 0.5 eV on average, and was about as often too wide as too narrow.", "r²SCAN+U can choose the wrong magnetic order, or give one to a crystal that really has none."], "structure": {"cell": {"a": 4.915, "b": 4.999, "c": 5.846, "alpha": 91.32, "beta": 91.3, "gamma": 108.51}, "sites": [["Li", "1a", 0, 0, 0], ["Li", "1a", -0.0009, 0.493, 0.7628], ["Li", "1a", 0.0022, 0.0053, 0.5312], ["Li", "1a", 0.4828, 0.9887, 0.7776], ["Li", "1a", 0.5112, 0.0043, 0.2616], ["Mn", "1a", 0.0061, 0.51, 0.2577], ["Mn", "1a", 0.5002, 0.5019, 0.5167], ["Mn", "1a", 0.5009, 0.499, 0.0037], ["O", "1a", 0.2515, 0.7334, 0.4949], ["O", "1a", 0.2535, 0.7212, 0.0289], ["O", "1a", 0.2658, 0.2902, 0.2543], ["O", "1a", 0.2664, 0.2533, 0.7848], ["O", "1a", 0.7126, 0.7245, 0.7727], ["O", "1a", 0.7522, 0.2805, 0.025], ["O", "1a", 0.7682, 0.2908, 0.4846], ["O", "1a", 0.7679, 0.7388, 0.2386]], "relaxed_in": "r²SCAN+U (U = 1.7 eV on Mn)", "starting_structure": "a calculated one from the Alexandria database"}, "values": {"mean_charges_e": {"Li": 0.9, "Mn": 1.91, "O": -1.28}, "charges_of_unlike_sites_e": {"Mn1": 1.98, "Mn2": 1.79, "Mn3": 1.97, "O1": -1.3, "O2": -1.26, "O3": -1.24, "O4": -1.35, "O5": -1.29, "O6": -1.25, "O7": -1.3, "O8": -1.26}, "mean_basin_volumes_Å3": {"Li": 2.9, "Mn": 6.9, "O": 12.6}}, "ground_state": {"method": "r²SCAN+U", "program": "our DFT code", "energy_above_hull_meV_per_atom": 30, "magnetic_order": "antiferromagnetic"}, "run_times": {"this_property": ["Our DFT code, r²SCAN+U single point with Bader charges (32 atoms, 160 k-points, spin-polarised): 3.6 min on 16 vCPUs (Intel Xeon)."]}}